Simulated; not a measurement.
{"formula": "SrIrGe", "space_group": "P2_13", "property": "relaxed structure and formation energy", "method": {"name": "r²SCAN", "program": "our DFT code", "known_error": "On alloys and other crystals with few anions or none in our tests, it missed measured formation enthalpies by 0.05 eV per atom and volumes by 1.5% on average. Its competing phases and elements may have used any of our builds. Put on one zero, their energies agreed within 0.13 meV per atom in nine of ten, but about one magnetic run in fifty ended in another state."}, "notes": ["A learned potential took the relaxation's first steps, and DFT finished it. No distortion of lower symmetry was looked for, except any that an order of spins or orbitals brings, so the crystal may be unstable against one.", "The values with spin–orbit coupling rest on a further run, with no atom moved. All the others leave it out. In our tests on six compounds, our DFT code and VASP differed by 0.01 eV per atom on average in the coupling's effect on the formation energy.", "The hull is built from a list of measured and predicted phases of these elements, in the same method. Most of those were relaxed by a learned potential and then loosely by DFT, which in a few left the potential's cell as it was.", "In our tests the cohesive energies of 22 transition metals missed by 0.4 eV per atom on average, and a compound carries its elements' errors in proportion.", "The states at the Fermi level are averaged over about 0.1 eV.", "The formation energy is relative to fcc Sr (ferromagnetic in r²SCAN, unlike the real metal; the moments lower that metal by about 8 meV per Sr atom), fcc Ir and diamond Ge."], "values": {"formation_energy_eV_per_atom": -0.655, "energy_above_hull_meV_per_atom": 23, "cohesive_energy_eV_per_atom": 4.92, "band_gap_eV": 0.0, "states_at_fermi_level_per_eV_per_atom": 0.71, "unenhanced_sommerfeld_coefficient_mJ_per_K2_per_mol_of_atoms": 1.66, "density_g_per_cm3": 8.14, "volume_Å3_per_atom": 23.97, "magnetic_order": "none", "formation_energy_with_spin_orbit_eV_per_atom": -0.633, "band_gap_with_spin_orbit_eV": 0.0, "states_at_fermi_level_with_spin_orbit_per_eV_per_atom": 0.69, "dimensions_of_bonding": 3, "is_polar": false, "nearest_neighbours_Å": {"Ir–Ge": 2.38, "Sr–Ir": 3.11}, "neighbours": {"Sr": "4 Ir (1 at 3.11 and 3 at 3.29 Å) and 7 Ge (1 at 3.44, 3 at 3.48 and 3 at 3.63 Å)", "Ir": "3 Ge at 2.38 Å and 4 Sr (1 at 3.11 and 3 at 3.29 Å)", "Ge": "3 Ir at 2.38 Å and 7 Sr (1 at 3.44, 3 at 3.48 and 3 at 3.63 Å)"}, "lowest_mixture_of_other_formulas": [{"formula": "Sr3Ir4Ge4", "space_group": "I-43m", "share_of_atoms": 0.611, "formation_energy_eV_per_atom": -0.707, "structure_is_by_analogy": true}, {"formula": "Sr3Ir2Ge2", "space_group": "Pbcm", "share_of_atoms": 0.389, "formation_energy_eV_per_atom": -0.632, "structure_is_from": "Alexandria"}], "energy_above_that_mixture_meV_per_atom": 23}, "structure": {"cell": {"a": 6.601}, "sites": [["Sr", "4a", 0.106, 0.106, 0.106], ["Ir", "4a", 0.8337, 0.8337, 0.8337], ["Ge", "4a", 0.4067, 0.4067, 0.4067]], "relaxed_in": "r²SCAN", "before_relaxation": {"source": "a calculated one from the Alexandria database", "space_group": "P2_13", "cell": {"a": 6.658}, "sites": [["Sr", "4a", 0.1058, 0.1058, 0.1058], ["Ir", "4a", 0.8326, 0.8326, 0.8326], ["Ge", "4a", 0.4072, 0.4072, 0.4072]]}}, "notes_on_the_results": {"notes": ["Another structure of this formula, one from Alexandria in space group P4/nmm, lies 11 meV per atom below the crystal. That structure has a formation energy of −0.666 eV per atom and 25.0 Å³ per atom, and is listed with 6 atoms in its primitive cell. On its own mesh of k-points, that structure's gap is zero in r²SCAN.", "The relaxed crystal is itself among the listed phases, one built by analogy with a form of SrPtGe.", "No lower state came from starting with parallel or opposed spins."]}, "run_times": {"relaxation_and_ground_state": ["The learned potential PET-MAD, first guess at the structure, which DFT may not use (12 atoms): 12 s on 4 vCPUs (AMD EPYC).", "Our DFT code, r²SCAN single point, 7 runs (12 atoms): from 6 s (108 k-points, light settings) to 18 s (108 k-points, spin-polarised, light settings) on 4 vCPUs, summing to 77 s.", "Our DFT code, r²SCAN single point, 5 runs (spin-polarised, light settings): from 21 s (12 atoms, 108 k-points) to 67 s (24 atoms, 64 k-points) on 16 vCPUs (Intel Xeon), summing to 2.9 min.", "Our DFT code, r²SCAN relaxation (12 atoms, 128 k-points, 4 steps): 5 s on 16 vCPUs (AMD EPYC).", "Our DFT code, r²SCAN single point with band energies (12 atoms, 250 k-points, bands at 58 k-points): 25 s on 16 vCPUs (Intel Xeon).", "Our DFT code, r²SCAN single point with density of states (12 atoms, 54 k-points, 432-point k-mesh for the density of states): 15 s on 4 vCPUs (AMD EPYC).", "Our DFT code, r²SCAN+SOC single point with density of states (12 atoms, 54 k-points, 432-point k-mesh for the density of states): 32 s on 16 vCPUs (Intel Xeon).", "Together these used 70 vCPU-minutes."]}}